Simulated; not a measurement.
{"formula": "BaIr4Bi12", "space_group": "Im-3", "property": "plasma frequency and Fermi velocity", "method": {"name": "r²SCAN+rVV10", "program": "The DFT code and BoltzTraP2 26.3.1", "known_error": "In our tests on 28 metals, its plasma frequencies missed the measured ones by 13% in the median and were mostly too high, most of all in the magnets Fe and FeSn, at 1.7 and 2.6 times the measured."}, "notes": ["BoltzTraP2 interpolated the bands from 518 irreducible k-points. The sums over the Fermi surface are at 300 K, without spin–orbit coupling. The plasma frequency is Drude's, unscreened. All electrons are taken to have one mean free path λ, which isn't calculated. Correlations that make electrons heavier are left out."], "values": {"plasma_frequency_eV": 2.34, "rms_fermi_velocity_1e5_m_per_s": 3.58, "resistivity_times_mean_free_path_1e-16_ohm_m2": 37.5}, "structure": {"cell": {"a": 9.787}, "sites": [["Ba", "2a", 0, 0, 0], ["Ir", "8c", 0.25, 0.25, 0.25], ["Bi", "24g", 0, 0.1593, 0.3386]], "relaxed_in": "r²SCAN+rVV10", "starting_structure": "a calculated one from the Alexandria database"}, "ground_state": {"method": "r²SCAN+rVV10", "program": "dft", "energy_above_hull_meV_per_atom": 0, "magnetic_order": "none"}, "notes_on_the_results": {"notes": ["On their own k-mesh, these sums have 0.45 states per eV and atom at the Fermi level."]}, "run_times": {"this_property": ["r²SCAN+rVV10 single point with band energies, 9 runs (17 atoms, 5×5×5 k-mesh): from 10 s (bands at 18 k-points) to 2.2 min (bands at 518 k-points) on 16 vCPUs, summing to 8.1 min.", "BoltzTraP2, band interpolation and Boltzmann transport, 5 runs (17 atoms, 5 bands): from 3 s (18 irreducible k-points) to 8 s (518 irreducible k-points) on 4 vCPUs (AMD EPYC), summing to 24 s.", "Together these used 2.2 vCPU-hours."]}}